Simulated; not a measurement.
{"formula": "MgNiIn", "space_group": "P2_1/m", "property": "optical response and colour of a metal", "method": {"name": "r²SCAN", "program": "dft", "known_error": "In our tests on 21 metals, its reflectance near 633 nm missed the measured one by 4 percentage points in the median, but by 19 to 28 in copper, TiN and AuAl₂, and in an earlier test by 38 in VN."}, "notes": ["The spectrum is that of independent particles, without local fields or spin–orbit coupling. The free electrons' damping isn't calculated, but taken as 0.1 eV. The transitions between bands are smeared by 0.1 eV, and their lifetimes, which would smooth peaks and dips, are left out.", "A reflectance is a flat surface's at normal incidence, and the colour is that of its mirror reflection in daylight. They and ε are means over polarisations. The film is free-standing and has that mean ε, and the sunlight is AM1.5G. The sphere is far smaller than the wavelength, and a value for a range is a mean over photon energy. The dip is the lowest clear local minimum from 390 to 750 nm, and its place is only rough.", "The lowest plasmon is taken as the first energy at which ε₁ rises through zero with an ε₂ under 2, or under 5 if that zero is sharp. The strongest peak of energy loss can lie far higher. Over 8 eV ε₁ often grazes zero, so the plasmon can be many eV wide, and another zero could have counted. Its energy hasn't been tested against measurement."], "structure": {"cell": {"a": 5.131, "b": 4.37, "c": 5.321, "beta": 107.84}, "sites": [["Mg", "2e", 0.1128, 0.25, 0.3819], ["Ni", "2e", 0.1093, 0.25, 0.8888], ["In", "2e", 0.6131, 0.25, 0.8776]], "relaxed_in": "r²SCAN", "starting_structure": "a calculated one from the Alexandria database"}, "values": {"unscreened_plasma_energy_of_free_electrons_eV": 4.83, "least_unscreened_plasma_energy_over_polarisations_eV": 3.91, "polarisation_of_plasmon_and_onset": "in the direction in which the crystal conducts best", "lowest_plasmon_eV": 12.15, "interband_onset_eV": null, "reflectance_percent": {"450 nm": 48, "550 nm": 46, "633 nm": 51, "650 nm": 52}, "permittivity_at_633_nm": {"ε1": -2.1, "ε2": 13}, "dip_in_reflectance": {"wavelength_nm": 510, "reflectance_percent": 45}, "interband_ε2": {"0.5 eV": 30, "0.75 eV": 34, "1 eV": 29, "1.25 eV": 25, "1.5 eV": 19, "2 eV": 12, "3 eV": 15, "5 eV": 5.5}, "plasmonic_quality_−ε1/ε2_at_633_nm": 0.16, "colour_CIELAB": {"L*": 74, "a*": 4, "b*": -1, "C*": 4}, "sunlight_absorbed_by_an_opaque_piece_percent": 41, "daylight_through_a_10_nm_film_percent": 32, "width_of_hyperbolic_range_eV": 0.0, "absorption_of_a_small_sphere_in_water_um2_per_um3": {"400 to 700 nm": 18, "700 to 1350 nm": 6.5}, "mean_interband_ε2_from_800_to_2500_nm": 28}, "ground_state": {"method": "r²SCAN", "program": "dft", "energy_above_hull_meV_per_atom": 71, "magnetic_order": "none"}, "notes_on_the_results": {"notes": ["The free electrons' plasma energy is 4.83 eV (5.4 along b, 5.0 at 13° from a and 3.9 at 30° from c). The plasmon is given for light polarised in the direction in which the crystal conducts best. That polarisation's ε₁ first rises through zero at 2.31 eV, but with an ε₂ of 11 that is too damped to count as a plasmon. The lowest zero that is sharp, or has little loss, is the plasmon at 12.15 eV.", "Up to 8 eV, the mean ε₂ of the transitions between bands has a local peak of 16 at 2.8 eV. For light polarised in the direction in which the crystal conducts best, the ε₂ of the transitions between bands is already over 1 at 0.3 eV, the lowest energy that is looked at, so no onset is given. A clear window, in which it stays under 1 just above the plasmon, is looked for only where the plasmon lies under 5 eV.", "At 633 nm, by axis, ε is −4.2 + 12i at 50° from a, −4.1 + 12i along b and 1.9 + 14i at 32° from c. Depending on the polarisation, the reflectance runs from 46 to 54%, a contrast of 8 points.", "The absorption of a small sphere of it in water has no strong, clear peak between 0.5 and 5 eV, but rises to 94 μm² per μm³ by 5 eV. The sphere's plasmon needs ε₁ near −3.5 and a small ε₂.", "From 1.76 eV to 2.33 eV, ε₁ is negative for one polarisation and positive for another, and that is the widest of several such stretches. But to count as hyperbolic it has to be larger in size than ε₂ in both, and no such range is 0.05 eV wide. Within that stretch it comes nearest at 2.07 eV, where ε is −2.6 + 12i along b and 3.4 + 15i at 32° from a.", "The remaining notes are on the crystal's structure and ground state.", "The crystal lies 71 meV per atom above another structure of this formula, one from Alexandria in space group Fddd."]}, "run_times": {"this_property": ["r²SCAN single point with independent-particle optics (6 atoms, 490 k-points, 245-point k-mesh for the optics, 86 bands, k·p interpolation between the k-points): 2.1 min on 4 vCPUs (Intel Xeon)."]}}